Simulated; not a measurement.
{"formula": "MnP2O7", "space_group": "P-1", "property": "Bader charges", "method": {"name": "r²SCAN+U (U = 1.7 eV on Mn), with Bader's analysis of the density", "program": "our DFT code", "known_error": "In our tests on over 100 crystals, our DFT code's and VASP's mean charges of an element differed by 0.01 e in the median, and by about 0.3 e at most, in perchlorates, where our DFT code's match a calculation with all the electrons."}, "notes": ["Sites are numbered by element in the order of the structure's list, and are given only where an element's atoms differ by 0.05 e or more.", "A Bader charge is not an oxidation state: in a salt it's usually smaller, and in an alloy it also counts how the atoms share the space.", "Our own script averages the atoms' charges, and gives any maximum of the density on a bond between two like atoms of a non-metal or metalloid to those atoms.", "The remaining notes are on the crystal's structure and ground state.", "In our tests on oxides, the gap in r²SCAN with a U missed measured ones by 0.5 eV on average, and was about as often too wide as too narrow.", "r²SCAN+U can choose the wrong magnetic order, or give one to a crystal that really has none."], "caution": "The crystal's structure or ground state is in some doubt; see the notes after the results.", "values": {"mean_charges_e": {"Mn": 2.17, "P": 3.91, "O": -1.43}, "charges_of_unlike_sites_e": {"O1": -1.39, "O2": -1.41, "O3": -1.41, "O4": -1.4, "O5": -1.59, "O6": -1.39, "O7": -1.39}, "mean_basin_volumes_Å3": {"Mn": 6.5, "P": 2.8, "O": 14.9}}, "structure": {"cell": {"a": 4.831, "b": 6.634, "c": 8.208, "alpha": 113.12, "beta": 89.53, "gamma": 90.6}, "sites": [["Mn", "2i", 0.2454, 0.2762, 0.2378], ["P", "2i", 0.2513, 0.3961, 0.6584], ["P", "2i", 0.2667, 0.0572, 0.8237], ["O", "2i", 0.0535, 0.5441, 0.3116], ["O", "2i", 0.0789, 0.8617, 0.7299], ["O", "2i", 0.3491, 0.3254, 0.4688], ["O", "2i", 0.1533, 0.2178, 0.9998], ["O", "2i", 0.2802, 0.1784, 0.6921], ["O", "2i", 0.436, 0.0086, 0.1632], ["O", "2i", 0.4386, 0.5699, 0.7889]], "relaxed_in": "r²SCAN+U (U = 1.7 eV on Mn)", "starting_structure": "a calculated one from the Materials Project"}, "ground_state": {"method": "r²SCAN+U", "program": "our DFT code", "energy_above_hull_meV_per_atom": 9, "magnetic_order": "ferromagnetic", "kind_of_order_is_decided_in_this_method": false}, "notes_on_the_results": {"notes": ["The basins leave out 4% of the cell, where the density is under 0.001 electrons per bohr³.", "The remaining notes are on the crystal's structure and ground state.", "The crystal's relaxation moved far from the starting structure.", "The crystal lies 9 meV per atom above another structure of this formula, one from the Materials Project in space group P-1 too but with its atoms arranged differently.", "The magnetic order is undecided, since the lowest states are too close to rank with confidence.", "The gap depends on the order: in r²SCAN+U and on the same k-points, another state, with opposed spins and no net moment, has a gap that is 0.09 eV wider."]}, "run_times": {"this_property": ["Our DFT code, r²SCAN+U single point with Bader charges (20 atoms, 160 k-points, spin-polarised): 74 s on 16 vCPUs (Intel Xeon)."]}}